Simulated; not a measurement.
{"formula": "Na3Cd3RuO8", "space_group": "R-3m", "property": "plasma frequency and Fermi velocity", "method": {"name": "r²SCAN", "program": "The DFT code and BoltzTraP2 26.3.1", "known_error": "In our tests on 28 metals, its plasma frequencies missed the measured ones by 13% in the median and were mostly too high, most of all in the magnets Fe and FeSn, at 1.7 and 2.6 times the measured."}, "notes": ["BoltzTraP2 interpolated the bands from 288 irreducible k-points. The sums over the Fermi surface are at 300 K, without spin–orbit coupling. The plasma frequency is Drude's, unscreened. All electrons are taken to have one mean free path λ, which isn't calculated. Correlations that make electrons heavier are left out.", "These are the figures of the magnetic order that is given, and can change much with that order.", "The remaining notes are on the crystal's structure and ground state.", "Without a U, r²SCAN can turn an insulating oxide or halide with moments into a metal.", "r²SCAN can give a metal moments that are too large, or that the real one lacks, and can choose the wrong order."], "caution": "The crystal's structure or ground state is in some doubt; see the notes after the results.", "values": {"plasma_frequency_eV": 1.45, "rms_fermi_velocity_1e5_m_per_s": 2.06, "resistivity_times_mean_free_path_1e-16_ohm_m2": 50.7, "lowest_plasma_frequency_eV": 0.39, "highest_plasma_frequency_eV": 1.75, "resistivity_times_mean_free_path_along_best_axis_1e-16_ohm_m2": 35.0, "resistivity_times_mean_free_path_along_worst_axis_1e-16_ohm_m2": 507, "spin_polarisation_of_current_percent": 100}, "structure": {"cell": {"a": 6.61, "c": 15.984}, "sites": [["Na", "9d", 0.5, 0, 0.5], ["Cd", "9e", 0.5, 0, 0], ["Ru", "3a", 0, 0, 0], ["O", "6c", 0, 0, 0.2656], ["O", "18h", 0.1367, 0.8633, 0.0681]], "relaxed_in": "r²SCAN", "starting_structure": "a calculated one from the Alexandria database"}, "ground_state": {"method": "r²SCAN", "program": "dft", "energy_above_hull_meV_per_atom": 61, "magnetic_order": "ferromagnetic"}, "notes_on_the_results": {"notes": ["The plasma frequency is 1.75 eV in the ab plane and 0.39 along c, with a root mean square of 1.45.", "The resistivity times λ is 35.0 × 10⁻¹⁶ Ω m² in the ab plane and 507 along c, with a harmonic mean of 50.7.", "The mean plasma frequency is 1.45 eV for the majority spin and 0.00 eV for the minority spin, which add in squares. In these sums the two spins have 0.26 and 0.00 states per eV and atom. With one relaxation time, the current's spin polarisation is 100%, in favour of the majority spin.", "The remaining notes are on the crystal's structure and ground state.", "The Ru ions lie on a symmetry axis and, by a rough count from the net moment, may have their d level partly filled. Uniform strains that split it led to no clearly lower state, but no run started from a Jahn–Teller distortion that alternates from ion to ion. So r²SCAN could have missed a gap that needs such a distortion, or an order of the orbitals or charges.", "The ground state leaves out spin–orbit coupling, which is strong on Ru, and can change or remove the moments, and with them the order and any gap."]}, "run_times": {"this_property": ["r²SCAN single point with band energies, 5 runs (15 atoms, 8×8×8 k-mesh, spin-polarised): from 30 s (bands at 44 k-points) to 1.9 min (bands at 320 k-points) on 16 vCPUs (Intel Xeon), summing to 4.7 min.", "BoltzTraP2, band interpolation and Boltzmann transport, 3 runs (15 atoms): from 2 s (3 bands, 44 irreducible k-points) to 2 s (4 bands, 288 irreducible k-points) on 4 vCPUs (AMD EPYC), summing to 6 s.", "Together these used 76 vCPU-minutes."]}}